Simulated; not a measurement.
{"material": "amorphous SiO₂/largely crystalline HfO₂ with an oxide layer of 50% In and 50% Zr", "family": "dipole layers between amorphous silica and largely crystalline hafnia", "design": {"dopant": "Zr", "codopant": "In", "share": 50}, "added_cations_1e14_per_cm2": {"In": 3.63, "Zr": 3.63}, "method": "Learned potentials made this structure. NEP89 quenched the two films, and PET-MAD relaxed them, and then, with every mass set to 25 u, melted the middle of the stack at 5000 K, held it at 3200 K for 4.5 ps, cooled it to 1400 K in 9 ps and then to 100 K, and relaxed it. r²SCAN at 500 eV (PAW, Γ point, dipole correction) then relaxed it for up to 12 steps, towards 0.12 eV/Å. Atoms tagged 0 stayed where the potentials put them, and those tagged 2 moved as one body. The undoped stacks' and crystalline oxides' values were calculated beforehand in the DFT code, with the same PAW files. A threshold shift is the vacuum step of a blank, which is the same stack with a layer of HfO₂, less this stack's.", "check_against_measurements": "This method missed its check: for six elements, differences between mean shifts were 0.32 V off, where 0.25 was allowed and predicting no change gives 0.44. That supports a large change's direction, and not its size. The other quantities are unchecked. No measured shift was compared for In. No measured shift was compared for Zr.", "limits": "There is no silicon channel, gate metal or fixed charge, and the layer was put at the interface by hand. The potentials have no explicit long-range electrostatics. PET-MAD's energies favour large dipoles more than r²SCAN's do, so it probably exaggerates differences between layers. The slab's free faces can set its gap. The melt's height is fixed by an assumed volume for each oxide, which the added thickness mostly repeats.", "note": "This is one small glass. Its step scatters from glass to glass by 0.6 to 1.2 V, depending on the layer, so only the mean of many is a prediction. A state's shares are as the DFT code divides it among the atoms, and another division would give other shares.", "zero_of_the_shifts": "The blank only adds HfO₂ to HfO₂, which should shift nothing, yet its vacuum step lies 0.26 ± 0.05 V from that of the stack with no layer, for an unknown cause. So the zero of these shifts is unsure by about that much, and those from the blank were mostly more negative than the measured ones. This layer's mean shift is negative from the blank and positive from the stack with no layer, so the calculation doesn't show which way it moves a threshold.", "threshold_shift_of_all_cells_V": {"mean": -0.121, "standard_error": 0.066, "cells": 128, "mean_from_the_stack_with_no_layer": 0.144}, "r2SCAN": {"vacuum_step_hafnia_less_silica_eV": -0.747, "slab_gap_eV": 3.326, "highest_filled_state_shares": {"O": 0.94, "Si": 0.0, "Hf": 0.04, "Zr": 0.01, "In": 0.0}, "lowest_empty_state_shares": {"O": 0.52, "Si": 0.03, "Hf": 0.05, "Zr": 0.04, "In": 0.35}, "threshold_shift_V": -1.094, "largest_force_left_eV_per_angstrom": 0.245, "dopants": {"In": {"effective_coordination_number": 4.64, "oxygen_bond_angstrom": 2.11, "share_of_its_oxygens_on_Si": 0.4, "share_of_its_oxygens_on_Hf": 0.6}, "Zr": {"effective_coordination_number": 5.68, "oxygen_bond_angstrom": 2.105, "share_of_its_oxygens_on_Si": 0.19, "share_of_its_oxygens_on_Hf": 0.81}}, "Si_O_Si_bridges": 40, "oxygens_on_one_Si": 15, "O_O_bonds": 0}, "structure_from_the_learned_potentials": {"cell_angstrom": [10.5, 10.5, 29.0], "elements": "O Si O Si O O Si Si O Si O Si O O O O Si O O O O Si Si O O O Si O O O O O Si O O O O Si O O O O Si O O Si Si Si O O O Si O O Si O O O O O O Si Si O O O O O Si Si Si Si O Hf O O Hf O O O Hf Hf O O O Hf O Hf O Hf O O Hf O O O O Hf O O O O O Hf Hf O O Hf Hf O O Hf Hf O Hf O O Hf O O O O O O O O Hf O Hf O Hf O O O O O O Hf O O O Hf Hf Hf O O O O Zr O In O O In O Zr In O O In O Zr O O O Zr", "tags": "0011100001111100010101111001100101010111011010111111001101100000000000111122222221121211112122221211111121212222222221211112222111221212111121111111111111111111111111", "positions_angstrom": [[10.264, 2.8, 5.389], [2.263, 7.018, 6.933], [6.212, 1.265, 15.578], [8.989, 7.199, 12.423], [1.441, 9.099, 10.907], [3.798, 2.827, 8.178], [10.419, 5.594, 7.429], [8.931, 3.667, 5.898], [3.517, 6.931, 5.93], [5.273, 5.3, 10.883], [5.267, 1.384, 9.996], [4.244, 2.588, 9.725], [1.837, 1.65, 13.035], [6.391, 9.6, 10.858], [2.628, 7.058, 8.514], [5.298, 7.05, 7.754], [6.586, 6.3, 8.346], [9.131, 6.868, 10.804], [7.691, 7.498, 8.411], [2.6, 7.375, 17.76], [1.378, 5.684, 6.75], [0.826, 8.569, 14.147], [6.368, 9.038, 12.377], [9.132, 2.786, 9.939], [10.312, 0.651, 10.614], [4.754, 1.205, 6.237], [3.985, 2.627, 6.574], [7.825, 0.712, 9.539], [2.96, 2.362, 10.689], [5.816, 10.239, 8.207], [1.142, 0.468, 6.019], [4.961, 8.348, 12.747], [9.658, 3.0, 8.459], [3.725, 0.267, 12.071], [2.437, 2.69, 6.025], [4.29, 2.67, 13.027], [10.167, 6.987, 8.205], [1.943, 0.896, 14.472], [6.396, 5.957, 9.891], [6.432, 10.268, 13.483], [7.506, 3.908, 5.111], [4.062, 8.789, 9.989], [6.312, 0.204, 9.674], [3.308, 9.922, 7.329], [8.158, 1.514, 12.072], [5.055, 7.336, 6.167], [0.393, 9.812, 9.914], [9.095, 7.542, 9.311], [3.95, 6.212, 10.477], [10.146, 8.153, 13.127], [9.495, 9.044, 9.609], [2.036, 3.6, 15.967], [1.452, 8.335, 6.425], [1.031, 9.946, 8.425], [3.862, 7.374, 9.412], [5.039, 3.884, 10.2], [5.306, 8.948, 5.943], [3.41, 0.38, 14.883], [5.522, 5.412, 12.412], [5.923, 6.235, 5.301], [10.247, 4.506, 8.611], [1.723, 9.815, 7.004], [6.281, 4.722, 5.872], [6.855, 5.044, 7.362], [4.933, 3.802, 5.944], [8.547, 2.899, 7.28], [9.44, 5.187, 6.207], [0.447, 2.175, 7.874], [0.943, 2.064, 6.304], [4.836, 10.209, 6.901], [3.224, 1.808, 12.21], [8.842, 1.357, 10.646], [5.866, 8.041, 18.26], [9.501, 1.327, 19.732], [0.543, 6.434, 23.825], [0.538, 8.875, 23.887], [9.293, 2.487, 23.464], [2.289, 6.483, 21.867], [4.039, 6.432, 23.824], [2.29, 1.235, 21.883], [2.289, 7.729, 23.456], [5.971, 7.16, 16.445], [7.464, 5.376, 20.091], [9.289, 9.208, 22.074], [3.992, 7.796, 19.939], [5.792, 2.487, 23.464], [3.976, 0.005, 20.183], [5.282, 10.163, 15.211], [3.432, 3.336, 16.765], [2.343, 6.516, 19.728], [5.787, 6.487, 21.866], [5.574, 0.058, 18.138], [0.542, 5.07, 22.349], [2.29, 3.953, 22.067], [7.541, 8.876, 23.889], [0.54, 3.632, 23.883], [8.907, 0.569, 17.798], [9.29, 7.731, 23.457], [9.429, 5.528, 18.343], [5.669, 5.549, 18.032], [8.96, 3.078, 18.856], [7.559, 5.98, 16.388], [6.132, 3.045, 18.705], [9.375, 6.954, 19.744], [4.04, 10.322, 22.365], [0.454, 10.497, 20.255], [9.293, 6.483, 21.87], [4.226, 4.021, 18.483], [7.541, 10.323, 22.367], [5.792, 3.958, 22.07], [7.542, 1.19, 23.842], [2.291, 2.485, 23.465], [0.54, 10.322, 22.365], [9.294, 3.953, 22.065], [7.544, 5.07, 22.346], [0.544, 1.188, 23.841], [4.038, 8.874, 23.885], [0.392, 4.011, 18.843], [4.042, 1.188, 23.84], [0.638, 2.65, 20.363], [4.213, 5.272, 20.212], [0.511, 5.42, 20.315], [3.757, 2.401, 19.545], [5.791, 9.212, 22.077], [7.544, 3.632, 23.879], [5.791, 1.239, 21.883], [5.79, 7.73, 23.456], [0.854, 7.836, 15.638], [5.601, 1.319, 19.687], [2.451, 4.762, 14.887], [4.04, 5.069, 22.348], [2.289, 9.208, 22.074], [7.608, 8.018, 19.911], [9.291, 1.234, 21.884], [2.222, 10.136, 18.171], [7.538, 6.435, 23.82], [0.627, 3.971, 16.731], [2.053, 1.168, 19.683], [0.74, 7.79, 19.639], [0.692, 1.821, 18.181], [4.04, 3.63, 23.881], [7.639, 4.502, 18.074], [3.21, 8.956, 11.885], [5.866, 6.725, 19.831], [7.536, 0.381, 20.046], [9.118, 1.472, 14.84], [2.298, 4.808, 18.62], [4.752, 6.108, 15.227], [9.779, 2.069, 16.578], [6.749, 3.602, 14.121], [4.717, 4.391, 14.008], [8.434, 3.568, 16.398], [4.28, 8.587, 16.241], [0.8, 8.653, 17.673], [0.861, 10.17, 14.478], [7.58, 9.457, 18.191], [8.194, 4.906, 14.76], [2.291, 8.085, 13.568], [6.892, 8.964, 16.15], [2.82, 6.903, 15.568], [9.282, 8.366, 18.052], [3.977, 9.129, 18.402], [1.418, 2.09, 15.485], [9.026, 5.807, 13.212], [7.606, 8.033, 12.612], [7.388, 1.683, 13.957]]}, "structure_after_r2SCAN": {"cell_angstrom": [10.5, 10.5, 29.0], "elements": "O Si O Si O O Si Si O Si O Si O O O O Si O O O O Si Si O O O Si O O O O O Si O O O O Si O O O O Si O O Si Si Si O O O Si O O Si O O O O O O Si Si O O O O O Si Si Si Si O Hf O O Hf O O O Hf Hf O O O Hf O Hf O Hf O O Hf O O O O Hf O O O O O Hf Hf O O Hf Hf O O Hf Hf O Hf O O Hf O O O O O O O O Hf O Hf O Hf O O O O O O Hf O O O Hf Hf Hf O O O O Zr O In O O In O Zr In O O In O Zr O O O Zr", "tags": "0011100001111100010101111001100101010111011010111111001101100000000000111122222221121211112122221211111121212222222221211112222111221212111121111111111111111111111111", "positions_angstrom": [[10.264, 2.8, 5.389], [2.263, 7.018, 6.933], [5.975, 1.386, 15.49], [8.858, 7.206, 12.376], [1.409, 9.026, 10.838], [3.798, 2.827, 8.178], [10.419, 5.594, 7.429], [8.931, 3.667, 5.898], [3.517, 6.931, 5.93], [5.341, 5.061, 10.721], [5.1, 1.167, 10.019], [4.35, 2.54, 9.691], [1.972, 1.917, 13.03], [6.325, 9.541, 10.925], [2.628, 7.058, 8.514], [5.298, 7.05, 7.754], [6.586, 6.3, 8.346], [9.028, 6.842, 10.771], [7.691, 7.498, 8.411], [2.145, 7.228, 17.564], [1.378, 5.684, 6.75], [0.611, 8.658, 13.956], [6.209, 8.969, 12.452], [9.108, 2.747, 9.921], [10.29, 0.626, 10.604], [4.754, 1.205, 6.237], [3.985, 2.627, 6.574], [7.766, 0.664, 9.544], [3.121, 2.566, 10.745], [5.816, 10.239, 8.207], [1.142, 0.468, 6.019], [4.807, 8.275, 12.832], [9.658, 3.0, 8.459], [3.553, 0.212, 12.007], [2.437, 2.69, 6.025], [4.572, 2.449, 13.002], [10.167, 6.987, 8.205], [1.815, 0.985, 14.354], [6.414, 5.958, 9.885], [6.229, 10.199, 13.551], [7.506, 3.908, 5.111], [4.141, 8.338, 10.206], [6.273, 0.112, 9.714], [3.308, 9.922, 7.329], [8.076, 1.447, 12.016], [5.055, 7.336, 6.167], [0.366, 9.789, 9.894], [9.082, 7.534, 9.298], [3.949, 5.61, 10.02], [9.943, 8.307, 12.914], [9.467, 9.038, 9.585], [1.513, 3.632, 15.784], [1.452, 8.335, 6.425], [1.031, 9.946, 8.425], [3.898, 7.056, 9.392], [5.503, 3.598, 10.098], [5.306, 8.948, 5.943], [3.205, 0.428, 14.937], [5.312, 5.379, 12.241], [5.923, 6.235, 5.301], [10.247, 4.506, 8.611], [1.723, 9.815, 7.004], [6.281, 4.722, 5.872], [6.855, 5.044, 7.362], [4.933, 3.802, 5.944], [8.547, 2.899, 7.28], [9.44, 5.187, 6.207], [0.447, 2.175, 7.874], [0.943, 2.064, 6.304], [4.836, 10.209, 6.901], [3.338, 1.806, 12.184], [8.809, 1.316, 10.62], [5.434, 7.874, 18.082], [9.059, 1.115, 19.549], [0.079, 6.211, 23.602], [0.074, 8.653, 23.664], [8.829, 2.265, 23.241], [1.825, 6.26, 21.644], [3.575, 6.21, 23.601], [1.826, 1.013, 21.66], [1.825, 7.506, 23.233], [5.57, 6.989, 16.245], [6.99, 5.139, 19.882], [8.826, 8.985, 21.851], [3.539, 7.582, 19.729], [5.328, 2.265, 23.242], [3.569, -0.217, 19.933], [5.066, 10.23, 15.388], [2.978, 3.373, 16.465], [1.883, 6.329, 19.509], [5.323, 6.264, 21.643], [5.044, -0.074, 17.723], [0.078, 4.848, 22.126], [1.826, 3.731, 21.844], [7.077, 8.653, 23.666], [0.077, 3.41, 23.66], [8.605, 0.275, 17.634], [8.826, 7.509, 23.234], [8.956, 5.291, 18.162], [5.23, 5.374, 17.802], [8.5, 2.826, 18.645], [7.151, 5.79, 16.19], [5.663, 2.84, 18.468], [8.936, 6.718, 19.547], [3.576, 10.1, 22.142], [0.011, 10.28, 20.03], [8.829, 6.261, 21.647], [3.769, 3.855, 18.242], [7.078, 10.101, 22.144], [5.328, 3.736, 21.847], [7.078, 0.968, 23.619], [1.827, 2.263, 23.242], [0.076, 10.1, 22.143], [8.83, 3.731, 21.842], [7.08, 4.847, 22.123], [0.08, 0.966, 23.618], [3.574, 8.651, 23.662], [-0.078, 3.804, 18.679], [3.578, 0.965, 23.617], [0.154, 2.428, 20.188], [3.762, 5.056, 19.979], [0.046, 5.233, 20.109], [3.3, 2.187, 19.243], [5.328, 8.989, 21.854], [7.08, 3.41, 23.657], [5.327, 1.017, 21.66], [5.326, 7.507, 23.233], [0.492, 8.01, 15.456], [5.127, 1.099, 19.393], [1.654, 4.909, 14.82], [3.576, 4.847, 22.125], [1.825, 8.986, 21.851], [7.172, 7.788, 19.734], [8.827, 1.012, 21.661], [1.797, 9.974, 17.963], [7.075, 6.213, 23.597], [0.088, 3.813, 16.591], [1.62, 0.966, 19.473], [0.283, 7.595, 19.426], [0.323, 1.66, 17.995], [3.576, 3.408, 23.658], [7.184, 4.266, 17.864], [3.106, 8.865, 11.9], [5.414, 6.515, 19.619], [7.042, 0.162, 19.778], [8.815, 1.165, 14.723], [1.826, 4.608, 18.434], [4.362, 5.871, 15.056], [9.408, 1.852, 16.423], [6.871, 3.647, 13.847], [4.882, 4.269, 13.877], [8.062, 3.358, 16.224], [3.906, 8.383, 16.035], [0.316, 8.567, 17.509], [0.794, 10.263, 14.059], [7.209, 9.198, 18.049], [8.281, 4.852, 14.746], [2.045, 7.987, 13.468], [6.559, 8.806, 16.053], [2.412, 6.796, 15.365], [8.834, 8.071, 17.85], [3.51, 8.886, 18.163], [1.024, 2.07, 15.305], [9.044, 5.875, 13.239], [7.418, 7.913, 12.634], [7.142, 1.628, 13.813]]}, "run_times": ["melt and quench of 2 cells with the learned potential PET-MAD, 64 runs (166 atoms): 2,356 to 4,833 s each on 4 vCPUs (AMD EPYC, Intel Xeon).", "r²SCAN relaxation, 128 runs (166 atoms): 92 to 1,070 s each on 16 vCPUs (AMD EPYC, Intel Xeon).", "HSE06 single point, 4 runs (166 atoms): 469 to 972 s each on 16 vCPUs (AMD EPYC, Intel Xeon)."]}